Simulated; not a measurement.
{"subject": "A step of wet etching: the B–O bond of B(OH)₂–OSi(OH)₃, attacked in water by F⁻, with 1 further water molecule", "context": "The cluster is a free molecule that stands for one site of borosilicate glass, with no lattice to hold it. The etchant is met in ammonium fluoride and buffered HF. Clusters and etchants are crossed systematically, so this needn't be a workable etch, and one step's rate isn't a film's etch rate.", "cluster_smiles": "O[Si](O)(O)[O:2][B:1](O)O", "etchant_smiles": "[F-:3]", "numbered_atoms": "1 is the centre, 2 leaves it, and 3 or an atom like it attacks. Protons on N, O, S and halogens are free to move, so the names are of the starting forms.", "total_charge": -1, "method": {"search": "A learned potential (OrbMol-v2), with a correction for the solvent that we fitted to DFT, searched at random for the complexes, intermediates and saddles, with protons passing directly or by way of the other molecules. It kept only paths on which the named etchant breaks the named bond, though a water may bind the centre too, and which leave the cluster's other bonds whole. So an attack by another of the molecules, on another bond or on a capping group may be faster. Most of that search ran on a quicker network that we taught to copy the potential, which then refined the lowest. All structures are closed shells, so no path by way of radicals, or of the solid's own electrons and holes, was searched.", "structures_and_vibrations": "B3LYP-D4 in PySCF, in a C-PCM continuum of water with SMD's radii (but at least 2 Å for metals), then converged the lowest candidates, followed each saddle downhill to both its ends by relaxations in short steps, and gave the vibrations, by differences of its forces. Its basis is def2-SVP on H to F, and def2-TZVP on heavier atoms without the main groups' f functions, with diffuse functions on N, chalcogens and halogens. Every structure, vibration and energy here is from DFT or beyond. ", "energies": "Final energies are single points by PySCF, in the def2-TZVPD basis with density fitting, in SMD's continuum of water at 25 °C, with SMD18's radii for Br and I and at least 2 Å for each metal. Elements past Kr have def2's scalar-relativistic core potentials, and there is no other relativity, no spin–orbit coupling and no counterpoise correction. The second continuum is C-PCM, with 1.2 times the van der Waals radii (1.32 Å for H, and at least 2.4 Å for metals) and no surface tensions. The values in a vacuum are on the same structures. There most ions with two or more negative charges don't bind their last electrons, which only the basis holds in. CCSD(T) is a composite estimate of its basis limit in a vacuum, with ωB97M-V's solvation energy added: Hartree–Fock in quadruple zeta, MP2's correlation extrapolated from triple and quadruple zeta (both by PySCF), and Psi4's DLPNO-CCSD(T) less its local MP2 in triple zeta, with its normal cut-offs, but for a tight one on pairs and looser ones on triples. The bases are jun-cc-pV(n+d)Z for H, B to F and Al to Cl, cc-pwCVnZ for the d block, and aug-cc-pwCVnZ less its highest diffuse shell for the heavier p block, with core potentials from Cu on. The d block's outer cores and the heavier p block's d shells are correlated, and other cores are frozen. On 14 small reactions of ours, the local approximation was 0.014 eV (0.6% of their mean size) from canonical CCSD(T) on average, and at most 0.04 eV (3%), and bound every complex a little too weakly.", "charges_and_bond_orders": "Charges, Wiberg's bond orders (both in intrinsic atomic orbitals) and frontier levels are ωB97M-V's in SMD. Atoms are numbered by their lines in that point's own structure, and angles are in degrees.", "free_energies": "A free energy adds to each method's energy the zero-point and thermal terms of a rigid rotor and harmonic oscillator, with Grimme's free-rotor entropy for soft modes, at 1 mol/L. Each state is the lowest arrangement that was found for it, with no symmetry number or entropy of conformers, so values are for one bond. Changes of conformer and of hydrogen bonds, the moves of protons away from an intermediate's centre or within the reactants' and products' complexes, and a metal's uptake of water are all taken to be fast.", "barriers_and_rates": "The barrier is the largest rise in free energy along the path, from the separate reactants, their complex, or any intermediate that is reached before that rise's top. B3LYP-D4, with estimated thermal terms, judges which minima off the path are so reached. But where such a minimum seemed deep enough to raise the barrier, and its way in lay within about 30 kJ/mol of that top, ωB97M-V at 25 °C settles it for all methods. Every method's barrier is along the path that is lowest by ωB97M-V, which needn't be its own lowest. Rates are Eyring's, with no tunnelling or recrossing. The continuum is that of pure water at 25 °C at every temperature, which is a rough stand-in for a hot or concentrated bath, and its own entropy is counted in the energy. Bringing molecules together costs a gas's entropy here, so a barrier from the separate reactants probably grows too fast with temperature, by roughly 15 kJ/mol in 100 K, and these rates give no reliable activation energy."}, "known_errors": "These calculations missed their check against measurements, in every method. On 31 measured rates of molecules in water, ωB97M-V's barriers are 13 kJ/mol (17%) off on average, which is over a hundredfold in rate. It orders 49 of 53 clearly different pairs of molecules' rates rightly, but its differences are about as far off as the measured ones are large. Against 19 etch rates of Si, Ge and their compounds, each taken as one site's barrier, it's 27 kJ/mol (30%) off, and orders only 16 of 21 clear pairs rightly, so it doesn't predict selectivities. Its 22 activation energies are 30 kJ/mol (51%) too low on average. No molecule tested an oxidation, fluoride's attack on Si, or any bond of Si or Ge but Si–O, and nothing tested HfO₂, ZrO₂, a low-k film or any III–V compound but AlN. For four reactions of fluoroborates, ωB97M-V's barriers are 16 kJ/mol (17%) off on average. The continuum alone hydrates a small ion too weakly, so with few waters the separate reactants lie too high, by tens of kJ/mol where there are none, and the levels above them are too low. The barrier can still be much higher, with so little water to carry a proton or hydrate the group that leaves. In our own tests, three new searches in place of the one, with an earlier and less thorough way of following them up, moved 102 barriers by 4 kJ/mol (6%) on average, 13 of them by over 10, and by at most 26. Converging and vibrating the structures again in a triple-zeta basis on every atom moved 21 smaller cases' barriers by 1.2 kJ/mol (1.4%) on average, and by at most 4. The forces leave out the grid's response. Adding it, on a finer grid, moved 34 structures' free energies by 0.3 kJ/mol on average (0.4% of a typical barrier), and by at most 3.", "separate_reactants": {"about": "The zero of every level is the cluster alone at 1 mol/L, and the etchant together with its waters at 1 mol/L, each in the continuum.", "cluster": {"centre": "B2", "centre's_charge": 0.99, "centre's_neighbours": [{"atoms": "B2–O4", "group": "O(Si), which leaves", "length_ang": 1.375, "bond_order": 0.94, "charge": -0.89, "hydrogen_bonds_accepted": 0}, {"atoms": "B2–O1", "group": "OH", "length_ang": 1.367, "bond_order": 1.01, "charge": -0.75, "hydrogen_bonds_accepted": 0, "angle_from_the_leaving_atom": 121}, {"atoms": "B2–O3", "group": "OH", "length_ang": 1.369, "bond_order": 1.0, "charge": -0.75, "hydrogen_bonds_accepted": 0, "angle_from_the_leaving_atom": 119}], "highest_filled_eV": -11.565, "lowest_empty_eV": 0.49}, "etchant_with_its_waters": {"molecules": "F⁻ + H₂O", "highest_filled_eV": -10.599}}, "mechanism": "associative: the centre takes a new group, and the bond breaks afterwards", "lowest_path_found": [{"point": "the reactants' complex", "molecules": "BSiH₅O₆ + F⁻ + H₂O", "free_energy_at_25_C_kJ_per_mol": {"ωB97M-V": -30.8, "PBE0-D3(BJ)": -35.7, "r²SCAN-D4": -41.8, "LC-ωPBE-D3(BJ)": -26.4, "CCSD(T)": -31.2, "ωB97M-V in C-PCM": -34.7}, "energy_without_thermal_terms_by_ωB97M-V_kJ_per_mol": -85.8, "centre": "B6", "centre's_charge": 0.97, "centre's_neighbours": [{"atoms": "B6–O5", "group": "O(Si), which leaves", "length_ang": 1.376, "bond_order": 0.94, "charge": -0.89, "hydrogen_bonds_accepted": 0}, {"atoms": "B6–O7", "group": "OH", "length_ang": 1.359, "bond_order": 1.05, "charge": -0.78, "hydrogen_bonds_accepted": 0, "angle_from_the_leaving_atom": 125}, {"atoms": "B6–O8", "group": "OH", "length_ang": 1.379, "bond_order": 0.98, "charge": -0.75, "hydrogen_bonds_accepted": 0, "angle_from_the_leaving_atom": 119}]}, {"point": "saddle 1", "what": "Between the two ends of its descents, B6–F9 forms.", "unstable_mode_per_cm": "237i", "that_mode_mostly_changes": ["B6–F9"], "free_energy_at_25_C_kJ_per_mol": {"ωB97M-V": 1.5, "PBE0-D3(BJ)": 6.0, "r²SCAN-D4": -4.8, "LC-ωPBE-D3(BJ)": 10.2, "CCSD(T)": 4.9, "ωB97M-V in C-PCM": 2.2}, "energy_without_thermal_terms_by_ωB97M-V_kJ_per_mol": -53.8, "centre": "B6", "centre's_charge": 0.94, "centre's_neighbours": [{"atoms": "B6–O5", "group": "O(Si), which leaves", "length_ang": 1.401, "bond_order": 0.88, "charge": -0.9, "hydrogen_bonds_accepted": 0}, {"atoms": "B6–O7", "group": "OH", "length_ang": 1.391, "bond_order": 0.94, "charge": -0.77, "hydrogen_bonds_accepted": 0, "angle_from_the_leaving_atom": 119}, {"atoms": "B6–O8", "group": "OH", "length_ang": 1.39, "bond_order": 0.94, "charge": -0.77, "hydrogen_bonds_accepted": 0, "angle_from_the_leaving_atom": 117}, {"atoms": "B6–F9", "group": "F", "length_ang": 2.043, "bond_order": 0.23, "charge": -0.66, "hydrogen_bonds_accepted": 2, "angle_from_the_leaving_atom": 97}]}, {"point": "intermediate 1", "what": "an adduct", "molecules": "BSiH₅O₆F⁻ + H₂O", "free_energy_at_25_C_kJ_per_mol": {"ωB97M-V": -35.8, "PBE0-D3(BJ)": -34.2, "r²SCAN-D4": -39.6, "LC-ωPBE-D3(BJ)": -30.2, "CCSD(T)": -37.5, "ωB97M-V in C-PCM": -38.2}, "energy_without_thermal_terms_by_ωB97M-V_kJ_per_mol": -92.0, "centre": "B6", "centre's_charge": 0.94, "centre's_neighbours": [{"atoms": "B6–O5", "group": "O(Si), which leaves", "length_ang": 1.47, "bond_order": 0.76, "charge": -0.93, "hydrogen_bonds_accepted": 0}, {"atoms": "B6–O7", "group": "OH", "length_ang": 1.462, "bond_order": 0.79, "charge": -0.8, "hydrogen_bonds_accepted": 1, "angle_from_the_leaving_atom": 109}, {"atoms": "B6–O8", "group": "OH", "length_ang": 1.471, "bond_order": 0.77, "charge": -0.79, "hydrogen_bonds_accepted": 1, "angle_from_the_leaving_atom": 113}, {"atoms": "B6–F9", "group": "F", "length_ang": 1.449, "bond_order": 0.68, "charge": -0.54, "hydrogen_bonds_accepted": 0, "angle_from_the_leaving_atom": 107}]}, {"point": "saddle 2", "what": "Between the two ends of its descents, B6–O5 breaks.", "unstable_mode_per_cm": "105i", "that_mode_mostly_changes": ["O5–B6"], "free_energy_at_25_C_kJ_per_mol": {"ωB97M-V": 41.0, "PBE0-D3(BJ)": 45.6, "r²SCAN-D4": 33.7, "LC-ωPBE-D3(BJ)": 54.1, "CCSD(T)": 41.3, "ωB97M-V in C-PCM": 45.0}, "energy_without_thermal_terms_by_ωB97M-V_kJ_per_mol": -11.1, "centre": "B6", "centre's_charge": 1.01, "centre's_neighbours": [{"atoms": "B6–O5", "group": "O(Si), which leaves", "length_ang": 2.431, "bond_order": 0.14, "charge": -1.1, "hydrogen_bonds_accepted": 1}, {"atoms": "B6–O7", "group": "OH", "length_ang": 1.36, "bond_order": 1.02, "charge": -0.77, "hydrogen_bonds_accepted": 0, "angle_from_the_leaving_atom": 93}, {"atoms": "B6–O8", "group": "OH", "length_ang": 1.371, "bond_order": 0.98, "charge": -0.74, "hydrogen_bonds_accepted": 1, "angle_from_the_leaving_atom": 100}, {"atoms": "B6–F9", "group": "F", "length_ang": 1.366, "bond_order": 0.8, "charge": -0.46, "hydrogen_bonds_accepted": 0, "angle_from_the_leaving_atom": 91}]}, {"point": "the products' complex", "molecules": "SiH₄O₄ + BH₃O₃F⁻", "free_energy_at_25_C_kJ_per_mol": {"ωB97M-V": -30.7, "PBE0-D3(BJ)": -30.3, "r²SCAN-D4": -36.2, "LC-ωPBE-D3(BJ)": -25.3, "CCSD(T)": -32.1, "ωB97M-V in C-PCM": -34.3}, "energy_without_thermal_terms_by_ωB97M-V_kJ_per_mol": -89.8, "centre": "B6", "centre's_charge": 0.95, "centre's_neighbours": [{"atoms": "B6–O5", "group": "OH(Si), which leaves", "length_ang": 5.303, "bond_order": 0, "charge": -0.92, "hydrogen_bonds_accepted": 0}, {"atoms": "B6–O7", "group": "OH", "length_ang": 1.466, "bond_order": 0.77, "charge": -0.79, "hydrogen_bonds_accepted": 1}, {"atoms": "B6–O8", "group": "OH", "length_ang": 1.466, "bond_order": 0.77, "charge": -0.79, "hydrogen_bonds_accepted": 1}, {"atoms": "B6–F9", "group": "F", "length_ang": 1.452, "bond_order": 0.69, "charge": -0.54, "hydrogen_bonds_accepted": 0}, {"atoms": "B6–O10", "group": "OH", "length_ang": 1.466, "bond_order": 0.77, "charge": -0.79, "hydrogen_bonds_accepted": 1}]}], "barrier": {"at_25_C_kJ_per_mol": {"ωB97M-V": 76.8, "PBE0-D3(BJ)": 81.4, "r²SCAN-D4": 75.5, "LC-ωPBE-D3(BJ)": 84.3, "CCSD(T)": 78.8, "ωB97M-V in C-PCM": 83.3}, "range_over_the_methods_kJ_per_mol": 8.8, "that_range_as_percent_of_ωB97M-V's_barrier": 11, "by_ωB97M-V_it_runs": "from intermediate 1 to saddle 2", "its_parts_by_ωB97M-V_kJ_per_mol": {"energy_in_a_vacuum": 86.9, "the_continuum": -6.0, "zero_point_energy": -3.3, "thermal_enthalpy": 0.3, "minus_T_times_entropy": -1.2}, "the_same_rise_by_the_structures'_B3LYP-D4_kJ_per_mol": 76.2}, "rates": [{"celsius": 25, "barrier_by_ωB97M-V_kJ_per_mol": 76.8, "log10_of_the_rate_per_second_with_1_mol_per_L_of_etchant": {"ωB97M-V": -0.7, "PBE0-D3(BJ)": -1.5, "r²SCAN-D4": -0.4, "LC-ωPBE-D3(BJ)": -2.0, "CCSD(T)": -1.0, "ωB97M-V in C-PCM": -1.8}, "log10_of_the_dilute_rate_constant_from_the_separate_reactants_by_ωB97M-V_L_per_mol_s": 5.6}, {"celsius": 80, "barrier_by_ωB97M-V_kJ_per_mol": 76.7, "log10_of_the_rate_per_second_with_1_mol_per_L_of_etchant": {"ωB97M-V": 1.5, "PBE0-D3(BJ)": 0.8, "r²SCAN-D4": 1.7, "LC-ωPBE-D3(BJ)": 0.4, "CCSD(T)": 1.2, "ωB97M-V in C-PCM": 0.6}}], "another_path": {"mechanism": "associative: the centre takes a new group, and the bond breaks afterwards", "points": ["the reactants' complex", "saddle 1", "intermediate 1", {"point": "saddle 3", "what": "Between the two ends of its descents, H12 moves from O3 to O10 and H16 moves from O10 to O5.", "unstable_mode_per_cm": "1036i", "that_mode_mostly_changes": ["O5–H16", "O10–H16"], "free_energy_at_25_C_kJ_per_mol": {"ωB97M-V": 55.8, "PBE0-D3(BJ)": 49.5, "r²SCAN-D4": 38.2, "LC-ωPBE-D3(BJ)": 56.5, "CCSD(T)": 58.7, "ωB97M-V in C-PCM": 60.7}, "energy_without_thermal_terms_by_ωB97M-V_kJ_per_mol": 8.5, "centre": "B6", "centre's_charge": 0.96, "centre's_neighbours": [{"atoms": "B6–O5", "group": "OH(Si), which leaves", "length_ang": 1.53, "bond_order": 0.64, "charge": -0.84, "hydrogen_bonds_accepted": 0}, {"atoms": "B6–O7", "group": "OH", "length_ang": 1.436, "bond_order": 0.85, "charge": -0.81, "hydrogen_bonds_accepted": 0, "angle_from_the_leaving_atom": 109}, {"atoms": "B6–O8", "group": "OH", "length_ang": 1.455, "bond_order": 0.8, "charge": -0.79, "hydrogen_bonds_accepted": 1, "angle_from_the_leaving_atom": 111}, {"atoms": "B6–F9", "group": "F", "length_ang": 1.433, "bond_order": 0.69, "charge": -0.53, "hydrogen_bonds_accepted": 0, "angle_from_the_leaving_atom": 105}], "other_changing_bonds": [{"atoms": "O3–H12", "length_ang": 1.431, "bond_order": 0.26}, {"atoms": "O5–H16", "length_ang": 1.217, "bond_order": 0.4}, {"atoms": "O10–H12", "length_ang": 1.082, "bond_order": 0.58}, {"atoms": "O10–H16", "length_ang": 1.218, "bond_order": 0.42}]}, {"point": "intermediate 2", "what": "an adduct", "molecules": "BSiH₅O₆F⁻ + H₂O", "free_energy_at_25_C_kJ_per_mol": {"ωB97M-V": 40.3, "PBE0-D3(BJ)": 42.9, "r²SCAN-D4": 35.9, "LC-ωPBE-D3(BJ)": 46.4, "CCSD(T)": 38.9, "ωB97M-V in C-PCM": 52.1}, "energy_without_thermal_terms_by_ωB97M-V_kJ_per_mol": -7.6, "centre": "B6", "centre's_charge": 0.96, "centre's_neighbours": [{"atoms": "B6–O5", "group": "OH(Si), which leaves", "length_ang": 1.607, "bond_order": 0.53, "charge": -0.77, "hydrogen_bonds_accepted": 0}, {"atoms": "B6–O7", "group": "OH", "length_ang": 1.42, "bond_order": 0.89, "charge": -0.85, "hydrogen_bonds_accepted": 0, "angle_from_the_leaving_atom": 107}, {"atoms": "B6–O8", "group": "OH", "length_ang": 1.428, "bond_order": 0.86, "charge": -0.81, "hydrogen_bonds_accepted": 0, "angle_from_the_leaving_atom": 108}, {"atoms": "B6–F9", "group": "F", "length_ang": 1.432, "bond_order": 0.69, "charge": -0.53, "hydrogen_bonds_accepted": 0, "angle_from_the_leaving_atom": 103}]}, {"point": "saddle 4", "what": "Between the two ends of its descents, B6–O5 breaks.", "unstable_mode_per_cm": "205i", "that_mode_mostly_changes": ["O5–B6"], "free_energy_at_25_C_kJ_per_mol": {"ωB97M-V": 47.4, "PBE0-D3(BJ)": 49.4, "r²SCAN-D4": 40.5, "LC-ωPBE-D3(BJ)": 57.9, "CCSD(T)": 48.0, "ωB97M-V in C-PCM": 52.3}, "energy_without_thermal_terms_by_ωB97M-V_kJ_per_mol": -6.9, "centre": "B6", "centre's_charge": 0.99, "centre's_neighbours": [{"atoms": "B6–O5", "group": "OH(Si), which leaves", "length_ang": 1.908, "bond_order": 0.32, "charge": -0.81, "hydrogen_bonds_accepted": 0}, {"atoms": "B6–O7", "group": "OH", "length_ang": 1.405, "bond_order": 0.9, "charge": -0.77, "hydrogen_bonds_accepted": 1, "angle_from_the_leaving_atom": 101}, {"atoms": "B6–O8", "group": "OH", "length_ang": 1.382, "bond_order": 0.97, "charge": -0.81, "hydrogen_bonds_accepted": 0, "angle_from_the_leaving_atom": 103}, {"atoms": "B6–F9", "group": "F", "length_ang": 1.382, "bond_order": 0.77, "charge": -0.49, "hydrogen_bonds_accepted": 0, "angle_from_the_leaving_atom": 98}]}, "the products' complex"], "barrier_at_25_C_kJ_per_mol": {"ωB97M-V": 91.6, "PBE0-D3(BJ)": 85.2, "r²SCAN-D4": 82.2, "LC-ωPBE-D3(BJ)": 88.1, "CCSD(T)": 96.2, "ωB97M-V in C-PCM": 98.9}}, "net_reaction": {"about": "That bond's reaction with the neutral reagent, between separate molecules in the continuum with no explicit water, each at 1 mol/L but for water, which is pure. Against eight measured equilibria, ωB97M-V's net reactions are 28 kJ/mol (109%) too favourable for the four in which HF replaces a borate's OH, and 6 (47%) off on average for the rest. Against the NBS tables (Wagman et al., J. Phys. Chem. Ref. Data 11, Suppl. 2, 1982), ωB97M-V in SMD hydrates a lone HF 14 kJ/mol (43%) too weakly, and a water 4 kJ/mol (16%) too strongly, which by itself makes the side with HF too high.", "smiles": "F + OB(O)O[Si](O)(O)O >> OB(O)F + O[Si](O)(O)O", "free_energy_at_25_C_kJ_per_mol": {"ωB97M-V": -24.8, "PBE0-D3(BJ)": -24.6, "r²SCAN-D4": -27.4, "LC-ωPBE-D3(BJ)": -23.5, "CCSD(T)": -23.3, "ωB97M-V in C-PCM": -20.8}, "energy_without_thermal_terms_by_ωB97M-V_kJ_per_mol": -15.8}, "other_saddles_or_held_points": {"about": "These are the structures' own B3LYP-D4 energies, with no thermal terms, above the reactants' complex. None is on the paths above.", "list": [{"between": ["the reactants' complex", "an adduct"], "is_a_saddle": true, "energy_kJ_per_mol": 47.5, "changing_bonds_ang": ["B–O 2.02"]}, {"between": ["an adduct", "a side reaction's product"], "is_a_saddle": true, "energy_kJ_per_mol": 110.4, "changing_bonds_ang": ["O–B 2.40", "F–H 0.99", "O–H 1.48"]}]}, "starts_in_the_search": 9261, "series": ["B–OSi(OH)₃, with OH or F on the centre, in which what changes is the number of F groups on the centre", "B(OH)₂ bound to a bridge, in which what changes is the group that leaves", "B(OH)₂–OSi(OH)₃ with each etchant"], "structures_ang": {"the separate cluster": ["O 2.422 1.452 0.560", "B 1.533 0.458 0.258", "O 1.956 -0.838 0.142", "O 0.203 0.745 0.060", "Si -1.135 -0.137 -0.262", "O -1.400 -1.011 1.094", "O -0.992 -1.056 -1.603", "O -2.360 0.864 -0.652", "H 2.009 2.328 0.617", "H 2.907 -0.954 0.293", "H -2.158 -1.614 1.121", "H -0.351 -1.783 -1.606", "H -2.633 1.546 -0.021"], "the reactants' complex": ["O 1.739 0.109 2.461", "Si 1.018 0.017 0.997", "O 1.363 -1.486 0.471", "O 1.586 1.188 0.016", "O -0.600 0.193 1.196", "B -1.778 0.534 0.571", "O -1.897 0.876 -0.738", "O -2.940 0.532 1.313", "F 0.244 0.900 -2.132", "O 0.762 -1.645 -2.155", "H 1.583 0.893 3.007", "H 1.157 -1.661 -0.487", "H 1.142 1.193 -0.886", "H -1.056 0.883 -1.285", "H -2.788 0.282 2.236", "H -0.060 -2.128 -2.330", "H 0.526 -0.680 -2.253"], "saddle 1": ["O -1.214 1.105 -2.640", "Si -0.859 0.636 -1.115", "O -1.090 1.996 -0.237", "O -1.844 -0.593 -0.655", "O 0.688 0.137 -0.983", "B 1.331 -0.889 -0.279", "O 2.419 -0.576 0.530", "O 1.293 -2.158 -0.847", "F -0.087 -1.140 1.170", "O -0.289 1.201 2.249", "H -1.146 0.449 -3.350", "H -0.853 1.881 0.719", "H -1.407 -1.045 0.114", "H 2.398 0.345 0.827", "H 1.847 -2.792 -0.370", "H -0.981 1.191 2.926", "H -0.206 0.252 1.939"], "intermediate 1": ["O 0.144 -2.648 -1.741", "Si 0.382 -1.276 -0.870", "O 1.275 -1.821 0.389", "O 1.215 -0.170 -1.768", "O -1.013 -0.597 -0.412", "B -1.325 0.796 -0.061", "O -0.554 1.694 -0.919", "O -1.039 1.108 1.348", "F -2.745 0.970 -0.287", "O 1.370 0.212 2.187", "H -0.327 -2.569 -2.583", "H 1.415 -1.143 1.100", "H 0.801 0.717 -1.651", "H -0.489 2.582 -0.542", "H -1.662 0.653 1.932", "H 2.045 0.873 1.971", "H 0.506 0.619 1.908"], "saddle 2": ["O 1.038 -0.479 -2.093", "Si -0.402 -0.822 -1.325", "O -0.304 -2.331 -0.628", "O -1.479 -1.171 -2.540", "O -0.790 0.332 -0.316", "B 1.200 0.938 0.940", "O 0.509 1.748 1.786", "O 1.996 1.412 -0.071", "F 1.420 -0.372 1.257", "O -1.755 0.236 2.081", "H 1.560 0.196 -1.623", "H 0.143 -2.349 0.231", "H -1.640 -0.469 -3.186", "H -0.245 1.264 2.202", "H 1.842 2.347 -0.273", "H -1.636 -0.653 2.446", "H -1.457 0.172 1.111"], "the products' complex": ["O -0.348 1.409 1.520", "Si -0.497 -0.205 1.752", "O 0.929 -0.974 1.499", "O -1.660 -0.838 0.783", "O -0.940 -0.365 3.317", "B 0.498 0.291 -1.745", "O -0.686 -0.574 -1.712", "O 1.603 -0.359 -1.034", "F 0.884 0.516 -3.126", "O 0.190 1.580 -1.118", "H -0.149 1.622 0.568", "H 1.286 -0.827 0.580", "H -1.405 -0.818 -0.181", "H -0.508 -1.428 -2.132", "H 2.403 0.185 -1.058", "H -0.519 2.038 -1.592", "H -1.081 -1.253 3.677"], "saddle 3": ["O 2.240 -0.867 -1.387", "Si 0.833 -1.133 -0.562", "O -0.238 -1.990 -1.361", "O 1.336 -1.673 0.908", "O 0.051 0.342 -0.247", "B 0.245 1.267 0.957", "O -0.802 2.250 0.966", "O 0.273 0.506 2.196", "F 1.548 1.839 0.790", "O -2.001 -0.269 -1.316", "H 2.164 -0.781 -2.349", "H -1.406 -1.165 -1.431", "H 1.031 -1.073 1.628", "H -0.868 2.709 0.116", "H -0.622 0.281 2.488", "H -1.069 0.227 -0.707", "H -2.716 -0.469 -0.690"], "intermediate 2": ["O -1.057 0.322 2.449", "Si 0.119 0.852 1.420", "O 1.434 0.118 2.098", "O 0.199 2.373 1.066", "O -0.170 0.009 -0.056", "B 0.101 0.571 -1.537", "O -0.314 1.929 -1.552", "O -0.561 -0.287 -2.466", "F 1.512 0.400 -1.704", "O -0.110 -2.590 0.093", "H -1.950 0.665 2.304", "H 2.293 0.302 1.691", "H -0.124 2.334 -0.669", "H -0.147 -1.003 -0.019", "H -1.508 -0.093 -2.507", "H 0.807 -2.911 0.079", "H -0.524 -2.990 -0.689"], "saddle 4": ["O 2.057 -1.885 1.436", "Si 1.321 -0.751 0.481", "O 1.843 -1.138 -1.039", "O 1.495 0.734 0.965", "O -0.324 -1.203 0.389", "B -1.527 -0.410 -0.863", "O -0.637 0.009 -1.866", "O -2.233 0.485 -0.082", "F -2.226 -1.552 -1.203", "O -0.493 2.396 0.731", "H 2.348 -1.583 2.308", "H 1.226 -0.819 -1.723", "H 0.305 1.771 0.810", "H -0.429 0.952 -1.805", "H -1.676 1.259 0.193", "H -0.259 3.024 0.032", "H -0.791 -1.289 1.236"]}, "run_times": ["search by a learned potential (OrbMol-v2) plus a model of solvation, 2 runs (13 to 17 atoms): 172 to 897 s each on 16 vCPUs (AMD EPYC, Intel Xeon).", "convergence of saddles, with the descents to their ends, by B3LYP-D4 in C-PCM water, in PySCF, 9 runs (17 atoms): 81 to 970 s each on 8 vCPUs (AMD EPYC, Intel Xeon).", "relaxation of the lowest candidates by B3LYP-D4 in C-PCM water, in PySCF, 4 runs (17 atoms): 133 to 336 s each on 8 vCPUs (AMD EPYC).", "vibrations by B3LYP-D4 in C-PCM water, in PySCF, 9 runs (13 to 17 atoms): 165 to 403 s each on 16 vCPUs (AMD EPYC, Intel Xeon).", "relaxation of the lowest candidates by B3LYP-D4 in C-PCM water, in PySCF, 5 runs (2 to 13 atoms): 12 to 233 s each on 4 vCPUs (AMD EPYC).", "search by a learned potential (OrbMol-v2) plus a model of solvation, 4 runs (2 to 9 atoms): 11 to 208 s each on 4 vCPUs (AMD EPYC).", "vibrations by B3LYP-D4 in C-PCM water, in PySCF, 4 runs (2 to 9 atoms): 7 to 62 s each on 4 vCPUs (AMD EPYC).", "def2-TZVPD single points in PySCF, in four functionals in SMD water, and in ωB97M-V also in C-PCM and a vacuum, 13 runs (2 to 17 atoms): 11 to 484 s each on 4 vCPUs (AMD EPYC, Intel Xeon)."]}